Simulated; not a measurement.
{"formula": "AgMoO2(PO4)", "space_group": "P2_1/c", "property": "point defect", "of": {"defect": "O vacancy", "site": ["O", "4e", 0.0373, 0.1644, 0.7556]}, "method": {"name": "HSE06 supercell at one k-point, with the atoms held where r²SCAN left them after a search in PBEsol, and corrected for its size", "program": "VASP 6.6.1, with our DFT code for the band gap and the permittivities, and pydefect 0.10.1 for the correction", "known_error": "Seven anion vacancies' levels were 0.5 eV from measured ones on average."}, "notes": ["The remaining notes are on the crystal's structure and ground state.", "r²SCAN puts Cu's and Ag's filled d levels too high, so such a compound's gap is typically 0.8 to 1.5 eV too narrow, and can close."], "caution": "Some of these results are doubtful; see the notes after them.", "structure": {"cell": {"a": 6.346, "b": 11.924, "c": 13.408, "beta": 115.66}, "sites": [["Ag", "4e", 0.0829, 0.213, 0.1255], ["Ag", "4e", 0.3725, 0.7019, 0.8587], ["Mo", "4e", 0.1438, 0.1014, 0.8851], ["Mo", "4e", 0.3759, 0.6019, 0.1311], ["P", "4e", 0.1897, 0.1129, 0.4356], ["P", "4e", 0.3663, 0.5414, 0.6233], ["O", "4e", 0.0373, 0.1644, 0.7556], ["O", "4e", 0.0626, 0.5683, 0.1208], ["O", "4e", 0.1072, 0.9613, 0.8581], ["O", "4e", 0.1492, 0.6164, 0.5959], ["O", "4e", 0.1957, 0.2374, 0.4656], ["O", "4e", 0.2741, 0.6752, 0.0078], ["O", "4e", 0.2918, 0.0704, 0.0624], ["O", "4e", 0.2955, 0.096, 0.3526], ["O", "4e", 0.3342, 0.0509, 0.5429], ["O", "4e", 0.444, 0.7037, 0.2316], ["O", "4e", 0.4765, 0.1083, 0.9174], ["O", "4e", 0.4961, 0.5248, 0.7476]], "relaxed_in": "r²SCAN", "starting_structure": "a calculated one from the Materials Project"}, "values": {"stable_charges": null, "transition_levels": null}, "ground_state": {"method": "r²SCAN", "program": "our DFT code", "energy_above_hull_meV_per_atom": 0, "magnetic_order": "none"}, "notes_on_the_results": {"notes": ["Charges from +2 to −2 were calculated, in a supercell of 144 atoms whose images lie 12.7 Å apart. There, at one mean-value k-point, away from Γ, VASP relaxed eleven defect structures with PBEsol, and then, with r²SCAN, the best at each charge that the defect held. A relaxation stops, often at its first step in the second functional, once it is predicted to gain under 4 meV more in the first or 8 meV in the second, and that gain is counted. One that runs out of steps may have up to 50 meV left. The size correction (after Kumagai and Oba) uses a static permittivity of 12.9 to 18.3 by axis. Of three sites it is on the one that is lowest at a charge of +2, by 0.15 and 0.22 eV in PBEsol. Its other charges were started only there, and on another site its levels may differ. Of the twelve sites that O has, only three were calculated.", "VASP then ran HSE06 on five of the defect's structures and on the perfect cell, with the atoms held. Those are the states that were stable in r²SCAN or might become so, and the hybrid hasn't tested any other charge. The valence-band top is the perfect cell's highest level, moved by r²SCAN's step from its k-point to the true top, and the gap of 3.4 eV is HSE06's by our DFT code.", "Its levels in HSE06 aren't settled, since not every run finished soundly.", "Counting from the valence-band top, the study from r²SCAN's energies, in the same gap, has (+2/+1) at 1.78 eV; (+1/−1) at 2.85 eV. Not all of that study's levels are settled.", "These further numbers aren't settled. By HSE06's own states, at +2, +1, 0 and −1, (+2/+1) lies 1.38 eV above the valence-band top, and (+1/−1) lies 0.33 eV below the conduction-band bottom."]}, "run_times": {"this_property": ["Our DFT code, r²SCAN single point (72 atoms, 12 k-points): 20 s on 16 vCPUs (Intel Xeon).", "Our DFT code, HSE06 single point with band energies (72 atoms, 6 k-points, bands at 1 k-point): 4.4 min on 32 vCPUs (Intel Xeon).", "Our DFT code, r²SCAN single point with band energies (72 atoms, 24 k-points, bands at 4 k-points): 16 s on 16 vCPUs (AMD EPYC).", "Our DFT code, r²SCAN DFPT Γ-point phonons, permittivity and Born charges with their ground state (72 atoms, 20 k-points, further k-points of its own for the field's response): 19 min on 16 vCPUs (Intel Xeon).", "pydefect, finite-size charge corrections, 17 runs: 2 to 3 s each on 4 vCPUs, summing to 40 s.", "Its runs, timed or not, include those on the perfect crystal, and the semilocal search for the defect's structures."]}}